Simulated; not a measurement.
{"material": "amorphous SiO₂/largely crystalline HfO₂ with an oxide layer of 75% Pb and 25% Ce", "family": "dipole layers between amorphous silica and largely crystalline hafnia", "design": {"dopant": "Pb", "codopant": "Ce", "share": 25}, "added_cations_1e14_per_cm2": {"Ce": 1.81, "Pb": 5.44}, "method": "Learned potentials made this structure. NEP89 quenched the two films, and PET-MAD relaxed them, and then, with every mass set to 25 u, melted the middle of the stack at 5000 K, held it at 3200 K for 4.5 ps, cooled it to 1400 K in 9 ps and then to 100 K, and relaxed it. r²SCAN at 500 eV (PAW, Γ point, dipole correction) then relaxed it for up to 12 steps, towards 0.12 eV/Å. Atoms tagged 0 stayed where the potentials put them, and those tagged 2 moved as one body. The undoped stacks' and crystalline oxides' values were calculated beforehand in the DFT code, with the same PAW files. A threshold shift is the vacuum step of a blank, which is the same stack with a layer of HfO₂, less this stack's.", "check_against_measurements": "This method missed its check: for six elements, differences between mean shifts were 0.32 V off, where 0.25 was allowed and predicting no change gives 0.44. That supports a large change's direction, and not its size. The other quantities are unchecked. No measured shift was compared for Ce. No measured shift was compared for Pb.", "limits": "There is no silicon channel, gate metal or fixed charge, and the layer was put at the interface by hand. The potentials have no explicit long-range electrostatics. PET-MAD's energies favour large dipoles more than r²SCAN's do, so it probably exaggerates differences between layers. The slab's free faces can set its gap. The melt's height is fixed by an assumed volume for each oxide, which the added thickness mostly repeats.", "note": "This is one small glass. Its step scatters from glass to glass by 0.6 to 1.2 V, depending on the layer, so only the mean of many is a prediction. A state's shares are as the DFT code divides it among the atoms, and another division would give other shares.", "zero_of_the_shifts": "The blank only adds HfO₂ to HfO₂, which should shift nothing, yet its vacuum step lies 0.26 ± 0.05 V from that of the stack with no layer, for an unknown cause. So the zero of these shifts is unsure by about that much, and those from the blank were mostly more negative than the measured ones.", "threshold_shift_of_all_cells_V": {"mean": -0.707, "standard_error": 0.065, "cells": 122, "mean_from_the_stack_with_no_layer": -0.448}, "r2SCAN": {"vacuum_step_hafnia_less_silica_eV": 0.016, "slab_gap_eV": 1.733, "highest_filled_state_shares": {"Si": 0.01, "O": 0.92, "Hf": 0.03, "Pb": 0.01, "Ce": 0.03}, "lowest_empty_state_shares": {"Si": 0.0, "O": 0.04, "Hf": 0.0, "Pb": 0.0, "Ce": 0.96}, "threshold_shift_V": -1.991, "largest_force_left_eV_per_angstrom": 0.203, "dopants": {"Ce": {"effective_coordination_number": 5.27, "oxygen_bond_angstrom": 2.24, "share_of_its_oxygens_on_Si": 0.25, "share_of_its_oxygens_on_Hf": 0.67}, "Pb": {"effective_coordination_number": 2.99, "oxygen_bond_angstrom": 2.29, "share_of_its_oxygens_on_Si": 0.58, "share_of_its_oxygens_on_Hf": 0.47}}, "Si_O_Si_bridges": 39, "oxygens_on_one_Si": 17, "O_O_bonds": 0}, "structure_from_the_learned_potentials": {"cell_angstrom": [10.5, 10.5, 30.0], "elements": "Si Si O O O Si O Si Si O O Si O O Si O O O O O O Si O O Si Si Si Si O O O Si O O O O Si O Si O O O O O Si O O O Si O O Si O Si O O Si O O O Si O Si O O O O O Si O Si O O O O Hf O Hf O Hf O O Hf O Hf Hf O O Hf O O O Hf O Hf O Hf O O O Hf O Hf O Hf Hf O Hf O O O O O O O O O O O O Hf O O O O Hf Hf O O Hf O O O Hf Hf Hf O Hf O O Hf O O O O Pb Pb O O O Pb O Pb O Ce Ce O O Pb Pb O O", "tags": "011011000100011110110110101111011001110111111100100100111010000011000100212111112222122221121212211111221112212111212121221212121222212221112211111111111111111111", "positions_angstrom": [[5.265, 9.789, 6.39], [7.442, 5.834, 9.42], [4.591, 9.564, 14.63], [4.364, 3.748, 6.795], [8.557, 5.247, 10.52], [2.676, 6.27, 14.495], [2.082, 4.79, 7.445], [4.171, 7.804, 8.403], [0.012, 1.104, 7.117], [7.783, 10.499, 11.279], [4.382, 6.175, 8.123], [0.307, 8.926, 6.125], [2.952, 1.602, 7.6], [9.162, 7.974, 17.253], [3.894, 9.852, 10.624], [5.688, 1.669, 15.458], [6.842, 5.701, 12.642], [5.263, 8.869, 7.767], [2.459, 0.94, 16.031], [5.482, 3.586, 13.536], [6.665, 4.502, 8.916], [6.586, 7.137, 11.943], [1.78, 2.926, 9.353], [0.81, 10.486, 6.228], [8.63, 6.581, 16.526], [8.231, 9.89, 6.362], [4.135, 8.734, 13.354], [8.774, 9.176, 11.389], [2.956, 7.747, 13.879], [5.331, 0.069, 10.509], [0.596, 0.721, 8.615], [6.414, 4.847, 13.986], [1.061, 6.277, 14.943], [3.448, 6.298, 5.754], [4.139, 8.991, 5.464], [7.923, 8.02, 12.171], [6.442, 0.906, 11.36], [6.815, 2.389, 10.752], [2.056, 1.378, 8.933], [5.622, 8.65, 17.183], [9.197, 8.443, 9.95], [8.751, 6.962, 14.96], [6.526, 6.844, 10.303], [5.605, 5.866, 14.894], [9.666, 4.142, 10.322], [5.756, 1.138, 12.834], [1.498, 8.148, 5.334], [10.365, 4.466, 8.922], [5.085, 2.084, 14.026], [6.758, 9.815, 5.704], [2.825, 8.132, 7.545], [5.849, 3.403, 9.866], [8.307, 6.558, 8.215], [2.994, 7.885, 5.937], [3.901, 8.384, 9.895], [2.803, 0.421, 9.991], [2.078, 2.223, 15.143], [8.932, 0.849, 6.754], [3.439, 9.661, 12.165], [9.318, 9.075, 5.436], [3.603, 5.219, 7.015], [0.397, 2.699, 7.006], [4.455, 2.186, 7.401], [5.073, 0.924, 6.564], [4.771, 4.168, 10.722], [10.076, 3.098, 11.356], [5.297, 2.321, 8.8], [10.45, 8.149, 7.544], [1.056, 3.74, 8.115], [7.807, 4.179, 14.543], [9.045, 8.014, 8.373], [8.076, 9.159, 7.795], [2.187, 5.656, 24.606], [5.606, 7.015, 20.891], [9.182, 5.656, 24.603], [9.118, 8.705, 19.144], [5.708, 9.762, 21.042], [4.077, 5.693, 20.407], [2.967, 5.198, 13.386], [3.934, 0.523, 20.469], [9.176, 2.846, 24.662], [2.181, 0.405, 24.612], [0.434, 1.697, 24.24], [0.437, 0.444, 22.656], [2.292, 3.022, 19.362], [9.189, 9.535, 23.143], [9.187, 0.407, 24.614], [0.433, 3.17, 22.854], [3.934, 6.945, 24.238], [1.241, 7.166, 17.702], [7.379, 9.884, 19.022], [5.684, 8.095, 24.665], [7.268, 5.65, 20.577], [5.68, 0.405, 24.599], [2.0, 8.533, 19.086], [7.442, 0.438, 22.656], [2.185, 4.283, 23.135], [9.27, 4.862, 20.88], [2.445, 6.925, 20.269], [2.246, 4.444, 21.019], [5.258, 6.765, 16.674], [5.719, 1.68, 20.174], [9.18, 4.281, 23.136], [7.42, 5.692, 22.656], [0.653, 5.792, 20.554], [0.399, 0.666, 20.471], [8.289, 2.289, 17.294], [5.677, 4.285, 23.139], [2.187, 2.848, 24.663], [0.903, 4.637, 18.814], [2.184, 8.098, 24.664], [9.007, 1.82, 20.392], [0.573, 2.038, 18.922], [2.23, 1.743, 20.893], [7.439, 8.416, 22.853], [3.795, 4.302, 18.903], [5.68, 5.653, 24.617], [2.054, 9.747, 20.898], [3.922, 0.436, 22.651], [10.46, 7.518, 20.03], [5.685, 9.527, 23.135], [5.677, 2.846, 24.663], [7.689, 7.331, 19.554], [3.936, 8.412, 22.846], [3.977, 9.398, 19.218], [3.929, 1.696, 24.232], [1.282, 5.383, 16.868], [3.932, 3.16, 22.838], [5.65, 4.469, 21.055], [7.434, 6.945, 24.24], [0.437, 8.416, 22.843], [0.439, 5.693, 22.651], [7.427, 3.166, 22.844], [7.382, 0.652, 20.584], [0.437, 6.949, 24.234], [2.186, 9.534, 23.137], [3.939, 5.689, 22.654], [5.822, 8.389, 19.389], [7.374, 4.322, 19.082], [5.304, 7.919, 12.52], [7.43, 1.699, 24.234], [9.19, 8.095, 24.666], [1.887, 3.545, 16.089], [4.792, 6.653, 18.619], [9.699, 5.325, 16.837], [8.091, 1.943, 15.179], [0.774, 0.955, 12.227], [10.037, 9.615, 12.248], [3.431, 2.202, 14.037], [3.549, 1.524, 18.68], [5.599, 3.027, 18.241], [3.265, 6.105, 16.035], [0.66, 8.646, 15.942], [2.643, 9.054, 17.126], [4.168, 10.362, 16.7], [9.263, 3.385, 18.699], [9.203, 9.821, 20.995], [0.37, 9.842, 18.85], [3.035, 3.645, 11.961], [9.569, 5.549, 13.631], [0.77, 1.986, 14.218], [7.144, 6.217, 17.013]]}, "structure_after_r2SCAN": {"cell_angstrom": [10.5, 10.5, 30.0], "elements": "Si Si O O O Si O Si Si O O Si O O Si O O O O O O Si O O Si Si Si Si O O O Si O O O O Si O Si O O O O O Si O O O Si O O Si O Si O O Si O O O Si O Si O O O O O Si O Si O O O O Hf O Hf O Hf O O Hf O Hf Hf O O Hf O O O Hf O Hf O Hf O O O Hf O Hf O Hf Hf O Hf O O O O O O O O O O O O Hf O O O O Hf Hf O O Hf O O O Hf Hf Hf O Hf O O Hf O O O O Pb Pb O O O Pb O Pb O Ce Ce O O Pb Pb O O", "tags": "011011000100011110110110101111011001110111111100100100111010000011000100212111112222122221121212211111221112212111212121221212121222212221112211111111111111111111", "positions_angstrom": [[5.265, 9.789, 6.39], [7.472, 5.811, 9.422], [4.91, 9.532, 14.524], [4.364, 3.748, 6.795], [8.57, 5.194, 10.508], [3.068, 6.235, 14.345], [2.082, 4.79, 7.445], [4.171, 7.804, 8.403], [0.012, 1.104, 7.117], [7.887, 10.461, 11.098], [4.382, 6.175, 8.123], [0.307, 8.926, 6.125], [2.952, 1.602, 7.6], [9.83, 7.878, 17.163], [3.946, 9.867, 10.598], [6.147, 1.504, 15.378], [6.977, 5.687, 12.61], [5.263, 8.869, 7.767], [2.854, 0.658, 16.047], [5.928, 3.411, 13.476], [6.665, 4.502, 8.916], [6.682, 7.11, 11.932], [1.795, 2.926, 9.347], [0.81, 10.486, 6.228], [9.182, 6.525, 16.496], [8.231, 9.89, 6.362], [4.272, 8.743, 13.306], [8.858, 9.161, 11.348], [3.058, 7.818, 13.89], [5.384, 0.06, 10.419], [0.596, 0.721, 8.615], [6.867, 4.675, 13.893], [1.515, 5.81, 14.691], [3.448, 6.298, 5.754], [4.139, 8.991, 5.464], [7.994, 8.038, 12.156], [6.554, 0.851, 11.25], [6.902, 2.346, 10.664], [2.056, 1.378, 8.933], [6.308, 8.562, 17.006], [9.276, 8.397, 9.933], [9.128, 6.852, 14.912], [6.58, 6.844, 10.292], [6.168, 5.494, 15.051], [9.704, 4.116, 10.344], [5.956, 0.992, 12.751], [1.498, 8.148, 5.334], [10.365, 4.466, 8.922], [5.457, 1.949, 13.998], [6.758, 9.815, 5.704], [2.825, 8.132, 7.545], [5.898, 3.374, 9.859], [8.307, 6.558, 8.215], [2.994, 7.885, 5.937], [3.9, 8.389, 9.888], [2.821, 0.419, 9.985], [2.491, 2.0, 15.224], [8.932, 0.849, 6.754], [3.538, 9.698, 12.156], [9.318, 9.075, 5.436], [3.603, 5.219, 7.015], [0.397, 2.699, 7.006], [4.455, 2.186, 7.401], [5.073, 0.924, 6.564], [4.82, 4.09, 10.746], [10.127, 3.036, 11.334], [5.297, 2.321, 8.8], [10.45, 8.149, 7.544], [1.056, 3.74, 8.115], [8.361, 4.078, 14.204], [9.045, 8.014, 8.373], [8.076, 9.159, 7.795], [3.042, 5.379, 24.475], [6.435, 6.71, 20.67], [10.038, 5.378, 24.472], [9.964, 8.409, 19.091], [6.565, 9.472, 20.912], [4.887, 5.414, 20.284], [3.73, 5.439, 13.141], [4.786, 0.308, 20.35], [10.031, 2.569, 24.531], [3.036, 0.128, 24.481], [1.289, 1.42, 24.109], [1.293, 0.166, 22.526], [3.102, 2.798, 19.161], [10.044, 9.258, 23.012], [10.042, 0.13, 24.483], [1.288, 2.893, 22.723], [4.79, 6.668, 24.108], [1.927, 6.978, 17.689], [8.216, 9.606, 18.912], [6.539, 7.818, 24.535], [8.121, 5.353, 20.451], [6.535, 0.128, 24.468], [2.887, 8.208, 19.051], [8.297, 0.161, 22.525], [3.04, 4.006, 23.004], [10.102, 4.553, 20.755], [3.25, 6.647, 20.284], [3.076, 4.15, 20.859], [5.776, 6.683, 16.597], [6.56, 1.405, 20.027], [10.035, 4.004, 23.006], [8.276, 5.415, 22.525], [1.464, 5.508, 20.443], [1.256, 0.408, 20.328], [9.138, 2.148, 16.95], [6.533, 4.008, 23.008], [3.042, 2.57, 24.532], [1.662, 4.397, 18.668], [3.04, 7.82, 24.534], [9.819, 1.561, 20.174], [1.403, 1.76, 18.767], [3.077, 1.502, 20.705], [8.294, 8.139, 22.723], [4.67, 4.044, 18.759], [6.535, 5.376, 24.486], [2.879, 9.495, 20.771], [4.778, 0.159, 22.52], [11.298, 7.269, 20.026], [6.54, 9.25, 23.004], [6.532, 2.568, 24.532], [8.552, 7.08, 19.535], [4.791, 8.135, 22.715], [4.824, 9.21, 19.123], [4.785, 1.419, 24.101], [1.816, 5.294, 16.733], [4.787, 2.883, 22.707], [6.49, 4.198, 20.92], [8.289, 6.668, 24.11], [1.293, 8.139, 22.713], [1.294, 5.416, 22.52], [8.282, 2.888, 22.713], [8.225, 0.371, 20.464], [1.292, 6.672, 24.103], [3.041, 9.256, 23.006], [4.794, 5.412, 22.524], [6.657, 8.15, 19.254], [8.216, 4.078, 18.911], [5.37, 7.875, 12.455], [8.285, 1.422, 24.104], [10.045, 7.818, 24.535], [2.403, 3.309, 16.188], [5.269, 6.59, 18.499], [10.248, 5.265, 16.804], [8.715, 1.862, 14.872], [0.91, 0.939, 12.225], [10.125, 9.639, 12.184], [3.806, 2.106, 14.11], [4.38, 1.283, 18.494], [6.467, 2.803, 18.083], [3.713, 6.067, 15.841], [1.449, 9.111, 16.176], [3.463, 8.774, 17.067], [4.879, 10.247, 16.654], [10.088, 3.109, 18.503], [10.061, 9.597, 20.864], [1.24, 9.561, 18.687], [3.207, 3.696, 12.113], [9.974, 5.694, 13.428], [1.143, 1.791, 14.323], [7.693, 6.248, 17.081]]}, "run_times": ["melt and quench of 2 cells with the learned potential PET-MAD, 64 runs (162 atoms): 2,190 to 7,304 s each on 4 vCPUs (AMD EPYC, Intel Xeon).", "r²SCAN relaxation, 128 runs (162 atoms): 320 to 14,587 s each on 16 vCPUs (AMD EPYC, Intel Xeon).", "HSE06 single point, 3 runs (162 atoms): 591 to 923 s each on 16 vCPUs (AMD EPYC)."]}